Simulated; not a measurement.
{"material": "amorphous SiO₂/largely crystalline HfO₂ with an oxide layer of 75% Li and 25% Pr", "family": "dipole layers between amorphous silica and largely crystalline hafnia", "design": {"dopant": "Pr", "codopant": "Li", "share": 75}, "added_cations_1e14_per_cm2": {"Li": 5.44, "Pr": 1.81}, "method": "Learned potentials made this structure. NEP89 quenched the two films, and PET-MAD relaxed them, and then, with every mass set to 25 u, melted the middle of the stack at 5000 K, held it at 3200 K for 4.5 ps, cooled it to 1400 K in 9 ps and then to 100 K, and relaxed it. r²SCAN in our DFT code at 500 eV (PAW, Γ point, dipole correction) then relaxed it for up to 12 steps, towards 0.12 eV/Å. Atoms tagged 0 stayed where the potentials put them, and those tagged 2 moved as one body. The undoped stacks' and crystalline oxides' values were calculated beforehand in our DFT code, with the same PAW files. A threshold shift is the vacuum step of a blank, which is the same stack with a layer of HfO₂, less this stack's. The learned potential is poor for open 4f shells, so it melted La in place of Pr, and only the DFT relaxation tells the two apart. There Pr is trivalent, with its 4f electrons held in the core, so their levels are left out of the gap.", "check_against_measurements": "This method missed its check: for six elements, differences between mean shifts were 0.32 V off, where 0.25 was allowed and predicting no change gives 0.44. That supports a large change's direction, and not its size. The other quantities are unchecked. No measured shift was compared for Li. No measured shift was compared for Pr.", "limits": "There is no silicon channel, gate metal or fixed charge, and the layer was put at the interface by hand. The potentials have no explicit long-range electrostatics. PET-MAD's energies favour large dipoles more than r²SCAN's do, so it probably exaggerates differences between layers. The slab's free faces can set its gap. The melt's height is fixed by an assumed volume for each oxide, which the added thickness mostly repeats.", "note": "This is one small glass. Its step scatters from glass to glass by 0.6 to 1.2 V, depending on the layer, so only the mean of many is a prediction. A state's shares are as our DFT code divides it among the atoms, and another division would give other shares.", "caution": "Some of these results are doubtful; see the notes after them.", "zero_of_the_shifts": "The blank only adds HfO₂ to HfO₂, which should shift nothing, yet its vacuum step lies 0.26 ± 0.05 V from that of the stack with no layer, for an unknown cause. So the zero of these shifts is unsure by about that much, and those from the blank were mostly more negative than the measured ones.", "threshold_shift_of_all_cells_V": {"mean": -0.906, "standard_error": 0.068, "cells": 128, "mean_from_the_stack_with_no_layer": -0.641}, "r2SCAN": {"vacuum_step_hafnia_less_silica_eV": -0.875, "slab_gap_eV": 4.39, "highest_filled_state_shares": {"Si": 0.0, "O": 0.9, "Hf": 0.02, "Li": 0.08, "Pr": 0.0}, "lowest_empty_state_shares": {"Si": 0.05, "O": 0.47, "Hf": 0.42, "Li": 0.02, "Pr": 0.04}, "threshold_shift_V": -0.92, "largest_force_left_eV_per_angstrom": 0.115, "dopants": {"Li": {"effective_coordination_number": 2.76, "oxygen_bond_angstrom": 1.928, "share_of_its_oxygens_on_Si": 0.58, "share_of_its_oxygens_on_Hf": 0.5}, "Pr": {"effective_coordination_number": 3.81, "oxygen_bond_angstrom": 2.334, "share_of_its_oxygens_on_Si": 0.33, "share_of_its_oxygens_on_Hf": 0.5}}, "Si_O_Si_bridges": 43, "oxygens_on_one_Si": 10, "O_O_bonds": 0}, "structure_from_the_learned_potentials": {"cell_angstrom": [10.5, 10.5, 28.0], "elements": "Si O O Si O O Si O O O O O O O O O O O Si Si O Si O O O O Si Si O O Si O O Si Si O Si O Si Si O O O O Si Si O O O O O O O Si Si O O O Si Si Si O O Si O O O Si O O O Si O O O O Hf O O O O Hf O O O O Hf O O O O O O Hf O Hf O O Hf O O O O Hf Hf Hf Hf Hf O Hf Hf Hf Hf O Hf Hf Hf O Hf O O O O Hf O Hf O O O O O O O O O O Hf O O Hf O Hf O O Li Li Li O O Li O O O Li Li Pr Pr O", "tags": "00100110100011011001000010011011101100100111100001101101110010010111010111121121111211222212122221221222112121112122112211122111221212221122211211111111111111", "positions_angstrom": [[9.808, 4.388, 6.048], [6.827, 3.411, 7.842], [10.041, 7.388, 11.879], [0.954, 9.727, 6.496], [6.502, 7.398, 5.5], [4.838, 6.623, 9.974], [2.954, 4.496, 9.202], [2.878, 5.903, 8.404], [8.461, 7.317, 9.868], [0.759, 0.532, 5.51], [5.803, 4.938, 6.052], [9.678, 7.114, 7.504], [4.68, 5.561, 12.681], [6.21, 3.601, 14.577], [9.866, 4.404, 7.663], [3.146, 8.435, 9.209], [0.336, 1.771, 11.506], [4.779, 7.23, 7.337], [6.358, 0.833, 6.484], [9.48, 1.046, 11.135], [8.28, 4.0, 5.654], [10.03, 7.358, 5.94], [0.396, 3.266, 5.555], [7.738, 0.859, 7.382], [6.664, 3.82, 10.343], [0.888, 8.255, 5.814], [6.811, 3.658, 6.246], [0.136, 8.906, 12.07], [3.97, 10.061, 11.12], [4.859, 0.7, 7.2], [0.001, 4.262, 9.108], [3.153, 7.512, 11.699], [0.03, 5.674, 9.925], [3.263, 0.778, 7.634], [5.803, 3.139, 9.113], [3.097, 4.916, 10.771], [3.914, 7.117, 8.68], [10.159, 9.804, 7.518], [8.182, 3.635, 10.898], [6.037, 6.415, 6.695], [4.265, 3.652, 8.661], [1.314, 4.134, 13.292], [5.538, 1.633, 9.763], [1.533, 3.722, 9.06], [4.068, 6.149, 11.378], [0.844, 1.93, 6.36], [7.196, 6.24, 7.854], [6.655, 10.052, 5.502], [10.175, 5.834, 5.374], [3.679, 2.084, 11.64], [8.58, 5.103, 11.57], [2.39, 1.992, 6.923], [1.38, 9.307, 11.06], [4.138, 1.102, 10.475], [7.415, 8.677, 5.897], [9.509, 10.083, 11.957], [9.351, 3.372, 9.814], [3.104, 0.972, 9.218], [9.21, 0.554, 8.029], [8.287, 7.394, 8.272], [6.242, 4.305, 18.058], [6.299, 2.237, 5.639], [8.869, 8.301, 5.252], [2.932, 8.836, 10.775], [10.222, 1.77, 7.56], [1.622, 0.8, 13.745], [8.334, 2.201, 11.753], [9.373, 6.354, 10.828], [7.6, 8.695, 7.539], [9.059, 0.57, 9.636], [2.43, 9.941, 7.164], [1.169, 9.99, 14.585], [6.621, 5.488, 19.113], [7.467, 3.672, 17.174], [4.654, 8.222, 17.031], [6.324, 9.076, 22.736], [6.242, 9.528, 17.497], [2.866, 7.976, 18.807], [2.826, 9.079, 22.738], [9.584, 2.897, 18.516], [9.555, 0.411, 18.851], [5.803, 2.045, 15.644], [0.788, 8.733, 13.549], [4.57, 6.673, 20.734], [9.861, 5.576, 19.084], [6.331, 8.005, 18.879], [4.568, 2.675, 22.31], [9.822, 6.637, 22.695], [1.072, 9.398, 20.925], [2.822, 3.824, 22.748], [8.1, 8.817, 17.146], [6.32, 1.382, 22.681], [2.732, 2.763, 18.863], [2.822, 0.013, 21.205], [1.064, 1.427, 20.725], [6.324, 0.014, 21.208], [4.568, 1.423, 20.724], [10.269, 10.255, 15.364], [9.823, 0.017, 21.211], [9.824, 9.081, 22.743], [7.241, 0.96, 16.806], [4.573, 9.396, 20.919], [8.072, 1.426, 20.729], [4.574, 7.929, 22.315], [0.91, 1.871, 18.566], [7.873, 1.79, 18.562], [1.07, 2.675, 22.315], [2.82, 4.229, 17.211], [6.317, 3.824, 22.738], [1.078, 6.906, 18.599], [10.018, 9.575, 17.31], [9.736, 4.508, 17.191], [8.075, 7.93, 22.315], [4.592, 0.251, 17.05], [6.32, 5.264, 21.214], [2.821, 5.265, 21.22], [8.211, 7.096, 18.6], [0.976, 5.641, 16.998], [1.073, 7.931, 22.32], [9.82, 1.385, 22.686], [8.432, 6.066, 16.952], [3.026, 0.124, 19.113], [2.559, 9.553, 15.3], [9.822, 5.267, 21.221], [8.076, 6.675, 20.733], [2.871, 9.447, 17.345], [1.227, 0.327, 17.419], [6.317, 0.291, 19.097], [8.073, 4.149, 20.928], [8.076, 9.398, 20.922], [4.955, 5.12, 17.438], [2.822, 6.636, 22.691], [6.021, 2.913, 18.928], [2.818, 1.382, 22.676], [1.071, 4.151, 20.933], [6.325, 6.634, 22.686], [4.354, 1.594, 18.616], [9.659, 4.326, 15.18], [4.568, 4.146, 20.923], [8.07, 2.678, 22.315], [9.82, 3.826, 22.747], [4.59, 6.881, 18.591], [2.821, 5.492, 18.931], [1.068, 6.678, 20.737], [7.662, 4.622, 15.269], [4.772, 4.944, 14.397], [3.58, 0.276, 14.189], [1.084, 8.282, 17.02], [4.274, 2.745, 16.801], [1.959, 1.079, 11.921], [3.068, 5.063, 15.423], [5.19, 1.052, 14.178], [1.07, 3.127, 16.94], [5.354, 2.455, 12.919], [2.798, 3.702, 12.19], [10.474, 2.554, 13.872], [1.258, 5.938, 14.554], [9.924, 8.149, 18.878]]}, "structure_after_r2SCAN": {"cell_angstrom": [10.5, 10.5, 28.0], "elements": "Si O O Si O O Si O O O O O O O O O O O Si Si O Si O O O O Si Si O O Si O O Si Si O Si O Si Si O O O O Si Si O O O O O O O Si Si O O O Si Si Si O O Si O O O Si O O O Si O O O O Hf O O O O Hf O O O O Hf O O O O O O Hf O Hf O O Hf O O O O Hf Hf Hf Hf Hf O Hf Hf Hf Hf O Hf Hf Hf O Hf O O O O Hf O Hf O O O O O O O O O O Hf O O Hf O Hf O O Li Li Li O O Li O O O Li Li Pr Pr O", "tags": "00100110100011011001000010011011101100100111100001101101110010010111010111121121111211222212122221221222112121112122112211122111221212221122211211111111111111", "positions_angstrom": [[9.808, 4.388, 6.048], [6.827, 3.411, 7.842], [10.117, 7.435, 11.89], [0.954, 9.727, 6.496], [6.502, 7.398, 5.5], [4.886, 6.627, 9.926], [2.954, 4.498, 9.208], [2.878, 5.903, 8.404], [8.491, 7.345, 9.868], [0.759, 0.532, 5.51], [5.803, 4.938, 6.052], [9.678, 7.114, 7.504], [4.87, 5.466, 12.534], [6.562, 3.936, 14.466], [9.866, 4.404, 7.663], [3.177, 8.439, 9.227], [0.232, 1.917, 11.544], [4.779, 7.23, 7.337], [6.358, 0.833, 6.484], [9.431, 1.103, 11.158], [8.28, 4.0, 5.654], [10.03, 7.358, 5.94], [0.396, 3.266, 5.555], [7.738, 0.859, 7.382], [6.633, 3.859, 10.348], [0.888, 8.255, 5.814], [6.811, 3.658, 6.246], [0.216, 8.97, 12.072], [4.071, 10.069, 11.106], [4.859, 0.7, 7.2], [0.0, 4.284, 9.113], [3.271, 7.519, 11.724], [0.05, 5.698, 9.931], [3.263, 0.778, 7.634], [5.806, 3.153, 9.107], [3.121, 4.955, 10.757], [3.914, 7.117, 8.68], [10.159, 9.804, 7.518], [8.165, 3.68, 10.891], [6.037, 6.415, 6.695], [4.265, 3.652, 8.661], [1.597, 4.236, 13.224], [5.605, 1.618, 9.695], [1.529, 3.728, 9.072], [4.155, 6.143, 11.33], [0.844, 1.93, 6.36], [7.196, 6.24, 7.854], [6.655, 10.052, 5.502], [10.175, 5.834, 5.374], [3.75, 2.149, 11.531], [8.581, 5.154, 11.558], [2.39, 1.992, 6.923], [1.457, 9.321, 11.044], [4.221, 1.105, 10.444], [7.415, 8.677, 5.897], [9.569, 10.119, 11.943], [9.32, 3.419, 9.8], [3.135, 0.953, 9.222], [9.21, 0.554, 8.029], [8.287, 7.394, 8.272], [6.592, 4.768, 17.882], [6.299, 2.237, 5.639], [8.869, 8.301, 5.252], [3.014, 8.849, 10.797], [10.222, 1.77, 7.56], [1.862, 0.947, 13.443], [8.23, 2.222, 11.704], [9.41, 6.399, 10.841], [7.6, 8.695, 7.539], [9.079, 0.598, 9.641], [2.43, 9.941, 7.164], [1.452, 10.219, 14.407], [6.955, 5.96, 18.932], [7.866, 4.134, 17.065], [5.013, 8.679, 16.852], [6.674, 9.56, 22.558], [6.598, 9.974, 17.344], [3.222, 8.456, 18.619], [3.176, 9.563, 22.56], [9.957, 3.329, 18.367], [9.924, 0.865, 18.694], [6.06, 2.367, 15.474], [0.932, 8.852, 13.54], [4.92, 7.157, 20.556], [10.206, 6.04, 18.914], [6.67, 8.477, 18.725], [4.919, 3.159, 22.132], [10.172, 7.121, 22.517], [1.422, 9.882, 20.747], [3.172, 4.308, 22.569], [8.449, 9.262, 16.995], [6.67, 1.866, 22.503], [3.076, 3.251, 18.703], [3.173, 0.497, 21.026], [1.415, 1.911, 20.547], [6.674, 0.498, 21.03], [4.918, 1.907, 20.546], [10.587, 10.666, 15.186], [10.174, 0.501, 21.033], [10.174, 9.565, 22.564], [7.604, 1.406, 16.62], [4.923, 9.88, 20.741], [8.423, 1.91, 20.55], [4.924, 8.413, 22.136], [1.286, 2.298, 18.389], [8.217, 2.261, 18.388], [1.42, 3.159, 22.137], [3.15, 4.683, 17.028], [6.667, 4.308, 22.559], [1.434, 7.363, 18.419], [10.362, 10.02, 17.178], [10.064, 4.944, 17.065], [8.425, 8.414, 22.137], [4.954, 0.715, 16.869], [6.671, 5.748, 21.036], [3.171, 5.749, 21.042], [8.553, 7.56, 18.425], [1.298, 6.078, 16.822], [1.423, 8.415, 22.142], [10.17, 1.869, 22.507], [8.782, 6.52, 16.785], [3.328, 0.623, 18.917], [2.882, 9.879, 15.091], [10.172, 5.751, 21.043], [8.426, 7.159, 20.554], [3.219, 9.894, 17.141], [1.573, 0.779, 17.193], [6.674, 0.763, 18.919], [8.423, 4.633, 20.75], [8.427, 9.882, 20.744], [5.313, 5.571, 17.237], [3.173, 7.12, 22.513], [6.351, 3.38, 18.746], [3.168, 1.866, 22.498], [1.422, 4.635, 20.755], [6.676, 7.118, 22.507], [4.683, 2.069, 18.446], [9.973, 4.681, 15.047], [4.918, 4.63, 20.744], [8.421, 3.162, 22.136], [10.17, 4.31, 22.569], [4.939, 7.341, 18.406], [3.175, 5.977, 18.741], [1.418, 7.162, 20.559], [8.014, 4.954, 15.116], [5.063, 5.255, 14.344], [3.821, 0.601, 13.773], [1.422, 8.741, 16.865], [4.584, 3.191, 16.623], [1.938, 1.331, 11.643], [3.372, 5.484, 15.244], [5.408, 1.464, 13.968], [1.417, 3.549, 16.747], [5.707, 2.912, 12.768], [3.091, 3.776, 12.251], [10.752, 2.705, 13.905], [1.416, 6.141, 14.374], [10.274, 8.606, 18.719]]}, "notes_on_the_results": {"known_limit": "Where our DFT code holds a lanthanide's 4f shell in the core, it uses pslibrary's PAW files with an added f projector. That projector was set by agreement with VASP, so a repeat in VASP isn't wholly independent. "}, "run_times": ["melt and quench of 2 cells with the learned potential PET-MAD, 64 runs (158 atoms): 2,025 to 6,160 s each on 4 vCPUs (AMD EPYC, Intel Xeon).", "r²SCAN relaxation in our DFT code, 128 runs (158 atoms): 114 to 981 s each on 16 vCPUs (AMD EPYC, Intel Xeon).", "HSE06 single point in our DFT code, 4 runs (158 atoms): 711 to 928 s each on 16 vCPUs (Intel Xeon)."]}